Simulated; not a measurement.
{"formula": "K2CdF4", "space_group": "Pbam", "property": "relaxed structure and formation energy", "method": {"name": "r²SCAN", "program": "dft", "known_error": "On oxides and halides in our tests, it missed measured formation enthalpies by 0.07 eV per atom and volumes by 1% on average. Its competing phases and elements may have used any of our builds. Put on one zero, their energies agreed within 0.13 meV per atom in nine of ten, but about one magnetic run in fifty ended in another state."}, "notes": ["A learned potential took the relaxation's first steps, and DFT finished it. No distortion of lower symmetry was looked for, except any that an order of spins or orbitals brings, so the crystal may be unstable against one.", "The hull is built from a list of measured and predicted phases of these elements, in the same method. Most of those were relaxed by a learned potential and then loosely by DFT, which in a few left the potential's cell as it was.", "A label such as F1 counts that element's sites, in the structure's order.", "The formation energy is relative to bcc K, hcp Cd and F₂ molecules.", "The gap of a halide in r²SCAN is typically 25 to 35% too narrow, by our tests."], "values": {"formation_energy_eV_per_atom": -2.77, "energy_above_hull_meV_per_atom": 0, "cohesive_energy_eV_per_atom": 3.67, "band_gap_eV": 4.86, "gap_is_direct": false, "least_direct_gap_eV": 5.0, "density_g_per_cm3": 3.68, "volume_Å3_per_atom": 17.2, "magnetic_order": "none", "dimensions_of_bonding": 3, "is_polar": false, "nearest_neighbours_Å": {"Cd–F": 2.18, "K–F": 2.6}, "neighbours": {"K": "7 F at 2.60 to 3.00 Å", "Cd": "6 F (2 at 2.18 and 4 at 2.30 Å) [CdF₆ octahedron, angles 78 to 102°]", "F1": "2 Cd at 2.30 Å (102° apart) and 3 K (1 at 2.66, 1 at 2.79 and 1 at 3.00 Å)", "F2": "1 Cd at 2.18 Å and 4 K (2 at 2.60 and 2 at 2.61 Å)"}, "shortest_distances_of_other_pairs_Å": {"K–K": 3.52, "Cd–Cd": 3.58, "K–Cd": 3.8}, "lowest_mixture_of_other_formulas": [{"formula": "KCdF3", "space_group": "Pnma", "share_of_atoms": 0.714, "formation_energy_eV_per_atom": -2.707, "structure_is_from": "the Materials Project"}, {"formula": "KF", "space_group": "Fm-3m", "share_of_atoms": 0.286, "formation_energy_eV_per_atom": -2.929, "structure_is_from": "the Materials Project"}], "energy_above_that_mixture_meV_per_atom": 0}, "structure": {"cell": {"a": 6.393, "b": 10.528, "c": 3.578}, "sites": [["K", "4g", 0.0674, 0.3196, 0], ["Cd", "2b", 0, 0, 0.5], ["F", "4g", 0.2125, 0.0484, 0], ["F", "4h", 0.1367, 0.8108, 0.5]], "relaxed_in": "r²SCAN", "before_relaxation": {"source": "a guess, made by putting other elements into another crystal's structure, and relaxing or resizing it with learned potentials", "space_group": "Pbam", "cell": {"a": 6.41, "b": 10.458, "c": 3.58}, "sites": [["K", "4g", 0.0707, 0.3208, 0], ["Cd", "2b", 0, 0, 0.5], ["F", "4g", 0.2131, 0.049, 0], ["F", "4h", 0.135, 0.8089, 0.5]]}}, "notes_on_the_results": {"notes": ["Through its 6 F, Cd shares edges with 2 Cd. That count leaves out K.", "Another structure of this formula, one built by analogy with a form of K₂ZnF₄, in space group I4/mmm, lies 21 meV per atom above the crystal.", "The relaxed crystal is itself among the listed phases, one built by analogy with a form of K₂AgF₄.", "No moments survive from a start with parallel spins.", "The band gap is indirect, from the zone-boundary point k = (0, 0, 0.5) to Γ. The least direct gap lies at Γ. Here k is in the reciprocal axes of the conventional cell."]}, "run_times": {"relaxation_and_ground_state": ["The learned potential PET-MAD, first guess at the structure, which DFT may not use (14 atoms): 11 s on 4 vCPUs (AMD EPYC).", "r²SCAN single point, 2 runs (14 atoms): 8 s (162 k-points) and 12 s (40 k-points, spin-polarised) on 4 vCPUs.", "r²SCAN relaxation (14 atoms, 40 k-points, 5 steps): 14 s on 4 vCPUs (Intel Xeon).", "r²SCAN single point with band energies (14 atoms, 48 k-points, bands at 79 k-points): 8 s on 16 vCPUs (Intel Xeon).", "r²SCAN single point with band energies, 2 runs (14 atoms, 48 k-points): 11 s (bands at 15 k-points) and 12 s (bands at 7 k-points) on 4 vCPUs (Intel Xeon).", "Together these used 6.7 vCPU-minutes."]}}